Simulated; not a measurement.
{"title": "Diffusion of Ti through Ru, by vacancies", "series": ["Guests in Ru, on the host's site", "Ti in elemental metals, on the host's site"], "method": "Plane-wave PAW DFT in our DFT code, in a neutral periodic cell of the ideal crystal, of fixed size, at 0 K, with no zero-point energy or spin–orbit coupling. The learned potential PET-OMat-S 1.0 proposed starting structures, and gives none of the values. r²SCAN relaxed them with quicker settings: a 3×3×2 k-mesh, a smearing of 0.2 eV, coarser grids, larger cores for a host's late metals, and plane waves that fade out around 390 eV. r²SCAN's energies are single points at those structures, on a 6×6×5 mesh (interpolated from a coarser one) with that cutoff at 450 eV and a search for lower electronic and magnetic states, and are extrapolated from a smearing of 0.1 eV to none. PBEsol, RPBE and optB86b-vdW gave single points on the coarse mesh, with spin only where r²SCAN has moments and with those structures stretched to each one's own lattice, and take r²SCAN's correction for the mesh.", "search": "The potential found 7 forms and tried 28 paths between them. r²SCAN then made 8 relaxations, screened the saddles that could matter by single points, and made 12 climbing-image elastic bands, from bent starts. No saddle's vibrations were calculated. The search allows one vacancy, within 4.8 Å of the guest, and at most one host atom on a wrong site, so it leaves out clusters of vacancies. This is diffusion through the perfect lattice, while in a real film grain boundaries are often much faster.", "definitions": "The migration barrier is the highest saddle of the lowest path found on which the guest can travel without end, over the defect's lowest form. The pair has to travel as a whole, so the vacancy must also get round the guest, or leave it and come back. A binding energy is positive where the two attract. The activation energies are the highest saddle over the lone guest on its site, with and without the cost of making the vacancy, and hold at low temperature while few guests are paired. But where a vacancy costs less than the binding energy, most guests on these sites are paired in equilibrium, so the one with equilibrium vacancies counts from the pair, and equals the migration barrier. Clusters aren't allowed for. A guest that prefers another sort of site has to pay that difference too. A removed host atom joins the host. A relaxation volume is by how much the defect would swell the crystal at a fixed shape (which the bulk modulus also assumes), and directions are on the conventional cell's three axes.", "known_errors": "Against measurements, the main method's activation energies were 7% off on average (0.23 eV, and at worst 32% too low, for Pt in Pt) for self-diffusion in 9 metals, and 6% off on average (0.22 eV, and at worst 17% too high, for Al in Zr) for 14 solutes in Ni, W, Ti and Zr. Differences between guests in one host were off by 0.28 eV, which is 74% of their mean size, and 10 of the 11 over 0.3 eV had the right sign. That misses our mark for the differences. The barrier wasn't checked apart from the other terms. In tests, a final mesh 1.6 times as dense moved 9 barriers by 0.01 eV on average (0.4% of their size, and 0.03 eV at most), and 21 vacancies' formation energies by 0.03 eV on average (1.4% of their size, and 0.13 eV at most). Cells of twice the size moved 14 barriers by 0.09 eV on average (3.0% of their size, and 0.39 eV at most), and 12 vacancies' formation energies by 0.07 eV on average (2.3% of their size, and 0.29 eV at most). VASP in our DFT code's place moved 7 barriers by 0.01 eV on average (0.3% of their size, and 0.02 eV at most), and 4 vacancies' formation energies by 0.01 eV on average (0.3% of their size, and 0.02 eV at most). The search can miss a lower path or form. Of 53 routes that a test searched again, twice as hard and with other potentials, 4 ended with a saddle or a resting form over 0.1 eV lower, and 2 with one that much higher, by up to 23% of the barrier. Binding energies are less sure in proportion. The denser mesh moved 7 of them by 0.03 eV on average (9% of their size, and 0.06 eV at most), and the larger cells moved 10 by 0.04 eV (10%, and 0.14 eV at most).", "host": {"name": "Ru", "structure": "hexagonal close-packed", "space_group": "P6_3/mmc (194)", "r²SCAN lattice constants, Å": [2.704, 2.704, 4.263], "r²SCAN bulk modulus, GPa": 338, "supercell": "96 sites, at least 10.82 Å from their images"}, "values": {"migration barrier, eV": {"r²SCAN": 2.28, "PBEsol": 2.34, "RPBE": 2.11, "optB86b-vdW": 2.2}, "vacancy's formation energy, eV": {"r²SCAN": 2.82, "PBEsol": 3.04, "RPBE": 2.65, "optB86b-vdW": 2.93}, "activation energy with equilibrium vacancies, eV": {"r²SCAN": 5.01, "PBEsol": 5.29, "RPBE": 4.66, "optB86b-vdW": 5.04}, "binding energy of the lowest pair, eV": {"r²SCAN": 0.08, "PBEsol": 0.1, "RPBE": 0.1, "optB86b-vdW": 0.1}, "activation energy at a fixed concentration of vacancies, eV": {"r²SCAN": 2.19, "PBEsol": 2.24, "RPBE": 2.01, "optB86b-vdW": 2.11}, "r²SCAN binding energy of a pair 4.68 Å apart, partly with the quicker settings, eV": -0.01, "the path's highest hop that moves the guest": {"in which": "the guest moves 2.39 Å", "its top over the lowest pair, eV": {"r²SCAN": 0.7, "PBEsol": 0.73, "RPBE": 0.65, "optB86b-vdW": 0.7}}, "directions": "That barrier is for travel in all three dimensions.", "agreement": "r²SCAN, PBEsol, RPBE and optB86b-vdW put the migration barrier from 2.11 to 2.34 eV, a spread of 10% of r²SCAN's value."}, "rates": {"about": "Each is log₁₀ of a rate in s⁻¹, as ν exp(−E/kT) with that functional's energy. ν is 4 THz, the frequency in a sine-shaped well of the limiting hop's r²SCAN height, length and mass. That leaves out the entropy and the number of equivalent hops, which can add two or more decades, and an error of 0.1 eV is 0.75 decades at 400 °C.", "one pair's passages over the highest saddle": {"100 °C": {"r²SCAN": -18.2, "PBEsol": -19.1, "RPBE": -15.9, "optB86b-vdW": -17.1}, "400 °C": {"r²SCAN": -4.5, "PBEsol": -4.9, "RPBE": -3.2, "optB86b-vdW": -3.9}, "800 °C": {"r²SCAN": 1.9, "PBEsol": 1.6, "RPBE": 2.7, "optB86b-vdW": 2.3}}, "one guest atom's, with equilibrium vacancies": {"100 °C": {"r²SCAN": -55.1, "PBEsol": -58.8, "RPBE": -50.3, "optB86b-vdW": -55.5}, "400 °C": {"r²SCAN": -24.9, "PBEsol": -27.0, "RPBE": -22.3, "optB86b-vdW": -25.1}, "800 °C": {"r²SCAN": -10.9, "PBEsol": -12.2, "RPBE": -9.3, "optB86b-vdW": -11.1}}}, "the lowest form, in r²SCAN": {"form": "The guest is on a site of Ru, 0.13 Å from its centre. Empty site: Ru (2.5 Å from the guest).", "guest's nearest atoms' distances, Å": {"Ru": [2.61, 2.61, 2.65, 2.66, 2.72, 2.72, 2.73, 2.74, 2.74, 2.78, 2.78]}, "guest's Bader charge, e": 1.45, "guest's Bader volume, Å³": 9.3, "guest's moment, μB": 0.0, "relaxation volume, Å³": -2.3, "atoms around the guest (x y z from it, Å)": "Ru -1.43 -0.75 2.05; Ru -0.07 1.61 2.05; Ru 1.31 -2.31 -0.11; Ru 2.65 0.02 -0.11; Ru 1.30 -0.75 -2.27; Ru 1.31 2.39 -0.10; Ru -1.41 -2.33 -0.10; Ru -0.05 1.59 -2.23; Ru -1.40 -0.75 -2.23; Ru -2.78 0.04 -0.11; Ru -1.42 2.39 -0.11"}, "the highest saddle, in r²SCAN": {"on a hop in which": "an atom of Ru moves 2.65 Å", "that atom's nearest atoms' distances, Å": {"Ti": [2.36], "Ru": [2.43, 2.48, 2.5, 2.91, 2.96, 3.01, 3.04]}, "guest's nearest atoms' distances, Å": {"Ru": [2.36, 2.57, 2.61, 2.64, 2.65, 2.65, 2.66, 2.69, 2.69, 2.77, 2.85]}, "guest's Bader charge, e": 1.39, "guest's Bader volume, Å³": 8.7, "guest's moment, μB": 0.0, "relaxation volume, Å³": -0.5, "atoms around the guest (x y z from it, Å)": "Ru 2.05 -0.39 1.11; Ru -1.26 -0.80 -2.09; Ru 0.13 1.57 -2.08; Ru -1.23 -0.78 2.20; Ru -2.65 0.00 0.06; Ru 1.51 -0.78 -2.04; Ru -1.25 2.35 0.06; Ru 0.16 1.55 2.19; Ru -1.25 -2.38 0.07; Ru 1.51 2.33 0.08; Ru 1.44 -2.46 -0.01"}, "path": {"about": "Energies here are r²SCAN's with the quicker settings, over form A, which is the lowest with the final ones. These hops can be repeated without end, and each round advances the guest by 2.13 Å along [0 0 1] on average.", "forms": {"A": {"energy, eV": 0.0, "form": "The guest is on a site of Ru, 0.13 Å from its centre. Empty site: Ru (2.5 Å from the guest)."}, "B": {"energy, eV": 0.07, "form": "The guest is on a site of Ru, 0.13 Å from its centre. Empty site: Ru (2.6 Å from the guest)."}}, "hops": [{"from": "A", "to": "B", "in which": "an atom of Ru moves 2.65 Å", "top, eV": 2.39}, {"from": "B", "to": "A", "in which": "an atom of Ru moves 2.65 Å", "top, eV": 2.39}, {"from": "A", "to": "A", "in which": "the guest moves 2.39 Å", "top, eV": 0.72}]}, "run_times": ["r²SCAN relaxation of the perfect supercell, in our DFT code (96 atoms): 94 s on 16 vCPUs (AMD EPYC).", "r²SCAN single points at the full cutoff, on the fine mesh with a search for lower electronic states, and on the coarse mesh, in our DFT code, 9 runs (95 to 96 atoms): 882 to 2,128 s each on 16 vCPUs (AMD EPYC, Intel Xeon).", "single points in PBEsol, RPBE, optB86b-vdW, in our DFT code, 4 runs (95 to 96 atoms): 179 to 2,408 s each on 8 vCPUs (AMD EPYC, Intel Xeon).", "relaxations of a reference crystal or molecule in each functional, in our DFT code, 4 runs (2 atoms): 6 to 13 s each on 8 vCPUs (AMD EPYC).", "a search for forms and paths with the learned potential PET-OMat-S 1.0, which only proposes structures (95 atoms): 240 s on 8 vCPUs (AMD EPYC).", "a stretch of the search for the lowest path, which is many r²SCAN relaxations and elastic bands, in our DFT code, 3 runs (95 atoms): 1,231 to 3,337 s each on 16 vCPUs (Intel Xeon).", "a search for single sites' forms with the learned potential PET-OMat-S 1.0, which only proposes structures, 2 runs (95 to 96 atoms): 58 to 113 s each on 4 vCPUs (AMD EPYC).", "r²SCAN relaxations of one site, in our DFT code, 2 runs (95 to 96 atoms): 80 to 296 s each on 8 vCPUs (AMD EPYC)."]}